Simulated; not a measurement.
{"formula": "Mg4Pd5Sn6", "space_group": "R3m", "property": "optical response and colour of a metal", "method": {"name": "r²SCAN", "program": "dft", "known_error": "In our tests on 21 metals, its reflectance near 633 nm missed the measured one by 4 percentage points in the median, but by 19 to 28 in copper, TiN and AuAl₂, and in an earlier test by 38 in VN."}, "notes": ["The spectrum is that of independent particles, without local fields or spin–orbit coupling. The free electrons' damping isn't calculated, but taken as 0.1 eV. The transitions between bands are smeared by 0.1 eV, and their lifetimes, which would smooth peaks and dips, are left out.", "A reflectance is a flat surface's at normal incidence, and the colour is that of its mirror reflection in daylight. They and ε are means over polarisations. The film is free-standing and has that mean ε, and the sunlight is AM1.5G. The sphere is far smaller than the wavelength, and a value for a range is a mean over photon energy. The dip is the lowest clear local minimum from 390 to 750 nm, and its place is only rough.", "The lowest plasmon is taken as the first energy at which ε₁ rises through zero with an ε₂ under 2, or under 5 if that zero is sharp. The strongest peak of energy loss can lie far higher. Over 8 eV ε₁ often grazes zero, so the plasmon can be many eV wide, and another zero could have counted. Its energy hasn't been tested against measurement.", "The remaining notes are on the crystal's structure and ground state.", "r²SCAN puts grey tin, the reference for Sn, about 0.1 eV per atom too far below white tin, the metal (against the real difference in Mehl et al., arXiv:2010.07168). So a metal's formation energy can be about 0.1 eV too high for each Sn atom, as our fit to measured intermetallics also finds, with a wide scatter. That changes its energy above the hull only where elemental Sn is a competing phase."], "values": {"unscreened_plasma_energy_of_free_electrons_eV": 6.06, "least_unscreened_plasma_energy_over_polarisations_eV": 5.38, "polarisation_of_plasmon_and_onset": "across c", "lowest_plasmon_eV": 14.16, "interband_onset_eV": null, "reflectance_percent": {"450 nm": 45, "550 nm": 59, "633 nm": 70, "650 nm": 71}, "permittivity_at_633_nm": {"ε1": -9.7, "ε2": 8.3}, "dip_in_reflectance": {"wavelength_nm": 400, "reflectance_percent": 40}, "interband_ε2": {"0.5 eV": 89, "0.75 eV": 36, "1 eV": 20, "1.25 eV": 13, "1.5 eV": 8.9, "2 eV": 7.8, "3 eV": 7.6, "5 eV": 5.8}, "plasmonic_quality_−ε1/ε2_at_633_nm": 1.2, "colour_CIELAB": {"L*": 82, "a*": 3, "b*": 14, "C*": 15}, "sunlight_absorbed_by_an_opaque_piece_percent": 27, "daylight_through_a_10_nm_film_percent": 44, "width_of_hyperbolic_range_eV": 0.0, "absorption_of_a_small_sphere_in_water_um2_per_um3": {"400 to 700 nm": 30, "700 to 1350 nm": 3.4}, "mean_interband_ε2_from_800_to_2500_nm": 27}, "structure": {"cell": {"a": 4.475, "c": 54.882}, "sites": [["Mg", "3a", 0, 0, 0], ["Mg", "3a", 0, 0, 0.197], ["Mg", "3a", 0, 0, 0.3982], ["Mg", "3a", 0, 0, 0.7978], ["Pd", "3a", 0, 0, 0.0489], ["Pd", "3a", 0, 0, 0.249], ["Pd", "3a", 0, 0, 0.4478], ["Pd", "3a", 0, 0, 0.6487], ["Pd", "3a", 0, 0, 0.8473], ["Sn", "3a", 0, 0, 0.0985], ["Sn", "3a", 0, 0, 0.301], ["Sn", "3a", 0, 0, 0.4975], ["Sn", "3a", 0, 0, 0.5987], ["Sn", "3a", 0, 0, 0.6988], ["Sn", "3a", 0, 0, 0.8964]], "relaxed_in": "r²SCAN", "starting_structure": "a guess, made by putting other elements into another crystal's structure, and relaxing or resizing it with learned potentials"}, "ground_state": {"method": "r²SCAN", "program": "dft", "energy_above_hull_meV_per_atom": 1, "magnetic_order": "none"}, "notes_on_the_results": {"notes": ["The free electrons' plasma energy is 6.06 eV (6.4 across c and 5.4 along c). The plasmon is given for light polarised across c, where the crystal conducts best. That polarisation's ε₁ first rises through zero at 3.02 eV, but with an ε₂ of 7.4 that is too damped to count as a plasmon. The lowest zero that is sharp, or has little loss, is the plasmon at 14.16 eV.", "Up to 8 eV, the mean ε₂ of the transitions between bands has a local peak of 9.9 at 3.4 eV. For light polarised across c, the ε₂ of the transitions between bands is already over 1 at 0.3 eV, the lowest energy that is looked at, so no onset is given. A clear window, in which it stays under 1 just above the plasmon, is looked for only where the plasmon lies under 5 eV.", "At 633 nm, depending on the polarisation, it reflects 70% across c and 68% along c, a contrast of 2 points.", "Between 0.5 and 5 eV, a small sphere of it in water absorbs with its most prominent peak at 2.88 eV, where its cross-section for each volume is 38 μm² per μm³ and ε is −1.4 + 7.2i for the polarisation that absorbs most. By 5 eV that cross-section has risen further, to 87. The sphere's plasmon needs ε₁ near −3.5 and a small ε₂.", "From 3.03 eV to 3.26 eV, ε₁ is negative for one polarisation and positive for another. But to count as hyperbolic it has to be larger in size than ε₂ in both, and no such range is 0.05 eV wide. Within that stretch it comes nearest at 3.16 eV, where ε is 0.95 + 9.0i across c and −1.8 + 8.4i along c."]}, "run_times": {"this_property": ["r²SCAN single point with independent-particle optics (15 atoms, 200 k-points, 226 bands, k·p interpolation between the k-points): 3.5 min on 4 vCPUs (AMD EPYC)."]}}